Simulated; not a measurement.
{"formula": "MgNi2O3", "space_group": "P-3m1", "property": "band gap and magnetic moments under pressure", "method": {"name": "r²SCAN+U (U = 2.4 eV on Ni), from cells of slightly less and more volume with the shape and atoms relaxed, at 0 K", "program": "dft", "known_error": "In our tests of r²SCAN on nine mostly stiff crystals without moments, the gap's dE/d ln V was on average 1.0 eV from the measured one and its dE/dP 7 meV per GPa, though a soft crystal's error per GPa can be many times that, and those tests say nothing of a magnet's slopes."}, "notes": ["The remaining notes are on the crystal's structure and ground state.", "In our tests on oxides of divalent Mn or Ni, the gap in r²SCAN with a U was mostly too narrow, by up to 1.8 eV.", "r²SCAN+U can choose the wrong magnetic order, or give one to a crystal that really has none."], "caution": "The crystal's structure or ground state is in some doubt; see the notes after the results.", "structure": {"cell": {"a": 2.971, "c": 7.21}, "sites": [["Mg", "1a", 0, 0, 0], ["Ni", "2d", "1/3", "2/3", 0.3329], ["O", "1b", 0, 0, 0.5], ["O", "2d", "1/3", "2/3", 0.8353]], "relaxed_in": "r²SCAN+U (U = 2.4 eV on Ni)", "starting_structure": "a calculated one from the Open Quantum Materials Database"}, "values": {"gap_slope_with_pressure_meV_per_GPa": 8.5, "gap_slope_with_log_volume_eV": -1.68, "least_direct_gap_slope_with_log_volume_eV": -1.73, "log_moment_slope_with_log_volume": 0.06, "hydrostatic_bulk_modulus_GPa": 196}, "ground_state": {"method": "r²SCAN+U", "program": "dft", "energy_above_hull_meV_per_atom": 11, "band_gap_eV": 3.85, "magnetic_order": "antiferromagnetic"}, "notes_on_the_results": {"notes": ["With 2% less and more volume (steps of 0.02 in ln V), and the shape and atoms relaxed, in the same magnetic order, the pressure changes by +4.10 and −3.76 GPa, which is a bulk modulus of 196 GPa. Each 1% of volume changes a by 0.33% and c by 0.34%.", "The r²SCAN+U gap changes by +33 meV when squeezed and by −35 meV when stretched, so dE/d ln V is −1.68 eV and dE/dP is 8.5 meV per GPa.", "The least direct gap changes by +34 meV when squeezed and by −35 meV when stretched, so its dE/d ln V is −1.73 eV and its dE/dP is 8.8 meV per GPa.", "The integral of the spin density's size, which is 0.64 μB per atom, changes by −0.13% when squeezed and by +0.12% when stretched, so d ln m/d ln V is 0.06.", "The remaining notes are on the crystal's structure and ground state.", "Another structure of this formula, one from OQMD in space group Immm, lies 8 meV per atom below the crystal."]}, "run_times": {"this_property": ["r²SCAN+U relaxation in a fixed cell, 5 runs (6 atoms, 735 k-points, spin-polarised): from 7 s (1 step) to 13 s (4 steps) on 16 vCPUs (AMD EPYC), summing to 49 s.", "r²SCAN+U single point with band energies, 3 runs (6 atoms, 735 k-points, bands at 61 k-points, spin-polarised): 16 to 17 s each on 4 vCPUs (AMD EPYC), summing to 50 s.", "Together these used 16 vCPU-minutes."]}}